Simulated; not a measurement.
{"formula": "HfZr6Rh2", "space_group": "C2/m", "property": "plasma frequency and Fermi velocity", "method": {"name": "r²SCAN", "program": "The DFT code and BoltzTraP2 26.3.1", "known_error": "In our tests on 28 metals, its plasma frequencies missed the measured ones by 13% in the median and were mostly too high, most of all in the magnets Fe and FeSn, at 1.7 and 2.6 times the measured."}, "notes": ["BoltzTraP2 interpolated the bands from 2235 irreducible k-points. The sums over the Fermi surface are at 300 K, without spin–orbit coupling. The plasma frequency is Drude's, unscreened. All electrons are taken to have one mean free path λ, which isn't calculated. Correlations that make electrons heavier are left out."], "values": {"plasma_frequency_eV": 3.35, "rms_fermi_velocity_1e5_m_per_s": 3.15, "resistivity_times_mean_free_path_1e-16_ohm_m2": 14.9, "lowest_plasma_frequency_eV": 2.7, "highest_plasma_frequency_eV": 4.34, "resistivity_times_mean_free_path_along_best_axis_1e-16_ohm_m2": 9.16, "resistivity_times_mean_free_path_along_worst_axis_1e-16_ohm_m2": 22.3}, "structure": {"cell": {"a": 10.961, "b": 3.379, "c": 10.421, "beta": 108.43}, "sites": [["Hf", "2a", 0, 0, 0], ["Zr", "4i", 0.0161, 0, 0.3269], ["Zr", "4i", 0.3172, 0, 0.119], ["Zr", "4i", 0.3256, 0, 0.4263], ["Rh", "4i", 0.3449, 0, 0.7925]], "relaxed_in": "r²SCAN", "starting_structure": "a calculated one from the Alexandria database"}, "ground_state": {"method": "r²SCAN", "program": "dft", "energy_above_hull_meV_per_atom": 41, "magnetic_order": "none"}, "notes_on_the_results": {"notes": ["The plasma frequency is 4.34 eV along b, 2.74 at 2° from the normal to the bc plane and 2.70 at 2° from c, with a root mean square of 3.35. On their own k-mesh, these sums have 0.88 states per eV and atom at the Fermi level.", "The resistivity times λ is 9.16 × 10⁻¹⁶ Ω m² along b, 21.1 at 10° from [101] and 22.3 at 13° from [10−1], with a harmonic mean of 14.9."]}, "run_times": {"this_property": ["r²SCAN single point with band energies, 8 runs (9 atoms, 288 k-points): from 13 s (bands at 121 k-points) to 38 s (bands at 1,117 k-points) on 16 vCPUs (AMD EPYC), summing to 3.4 min.", "BoltzTraP2, band interpolation and Boltzmann transport, 4 runs (9 atoms): from 5 s (8 bands, 121 irreducible k-points) to 23 s (9 bands, 2,235 irreducible k-points) on 4 vCPUs, summing to 39 s.", "Together these used 57 vCPU-minutes."]}}